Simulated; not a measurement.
{"material": "amorphous La₇₉Zr₂₁ oxide", "nominal_atomic_percent": {"La": 30.33, "O": 61.61, "Zr": 8.06}, "how_its_cells_were_made": "The learned potential PET-MAD-S 1.6 cooled 6 melts of about 99 atoms (starting temperature 3900 to 4400 K) at 86 to 260 K/ps, with its pressure corrected to DFT's, to 45% of their starting temperature, and then to 300 K in a few ps. VASP, in r²SCAN+rVV10 without spin, then relaxed each glass's atoms and volume at 0 K. Springs kept the hot anions from pairing. So fast a quench leaves more disorder than a real glass has, and the composition may really crystallise or unmix.", "cell": "Number 3 of 6. One cell's values scatter about the glass's.", "atoms_in_the_cell": {"La": 30, "O": 61, "Zr": 8}, "structure": {"method": "A learned potential's quench, last relaxed in r²SCAN+rVV10 by our DFT code.", "cubic_cell_side_angstrom": 11.716, "positions_angstrom": {"La": [[8.3, 8.17, 6.26], [6.24, 8.16, 9.42], [11.5, 10.19, 8.15], [7.68, 3.46, 5.16], [0.66, 6.2, 9.23], [2.19, 0.25, 6.46], [4.98, 3.5, 1.6], [11.37, 0.05, 0.39], [8.73, 9.9, 2.87], [6.83, 2.29, 10.14], [6.26, 7.07, 1.05], [2.58, 6.3, 3.22], [2.25, 4.27, 6.17], [0.74, 3.85, 0.67], [10.16, 6.01, 2.79], [10.66, 2.39, 8.73], [2.88, 1.38, 10.07], [5.6, 11.0, 7.48], [4.09, 5.04, 9.77], [2.43, 10.19, 3.29], [8.52, 1.85, 1.88], [5.73, 0.72, 3.95], [5.6, 10.68, 0.56], [3.05, 8.29, 6.93], [2.74, 9.32, 10.39], [11.07, 1.38, 4.25], [11.62, 8.13, 5.34], [8.18, 5.27, 8.34], [9.53, 7.98, 10.8], [8.74, 0.06, 6.47]], "O": [[1.9, 4.66, 10.58], [7.66, 10.14, 8.14], [10.13, 5.77, 10.3], [0.79, 3.08, 4.8], [3.4, 3.64, 8.08], [3.6, 11.33, 11.23], [8.85, 0.86, 8.66], [7.15, 0.01, 2.09], [0.55, 6.16, 1.57], [5.25, 4.1, 5.62], [0.77, 1.86, 2.04], [7.24, 10.29, 4.94], [1.04, 8.27, 3.16], [4.66, 5.78, 1.93], [3.98, 1.58, 2.57], [9.74, 4.23, 4.22], [10.31, 8.8, 1.28], [9.02, 0.7, 11.48], [1.79, 11.06, 8.87], [3.38, 2.17, 5.43], [0.7, 8.09, 7.68], [2.55, 4.0, 2.5], [9.53, 7.94, 4.09], [10.11, 6.4, 6.65], [6.69, 8.65, 2.67], [11.3, 0.73, 6.87], [0.51, 8.02, 10.83], [8.74, 1.36, 4.51], [1.53, 0.4, 4.21], [4.7, 10.56, 2.8], [1.6, 9.81, 5.77], [7.44, 5.79, 5.94], [4.37, 9.37, 8.53], [6.4, 0.01, 10.18], [4.57, 2.91, 11.0], [8.38, 7.57, 8.63], [4.09, 1.0, 8.01], [8.63, 6.42, 1.1], [10.23, 0.04, 2.41], [0.54, 5.85, 4.87], [6.39, 1.36, 6.28], [4.33, 10.67, 5.5], [8.83, 3.52, 9.86], [10.05, 3.94, 1.15], [6.64, 2.78, 3.15], [10.06, 9.79, 6.27], [7.02, 5.96, 10.66], [2.89, 6.97, 9.04], [10.27, 10.24, 10.15], [6.26, 3.51, 8.26], [1.44, 9.98, 0.97], [3.41, 6.25, 5.71], [5.76, 8.09, 5.97], [0.46, 1.79, 10.67], [7.27, 3.42, 0.48], [7.62, 9.37, 11.15], [0.32, 4.26, 7.57], [5.58, 6.22, 8.13], [9.4, 3.52, 6.93], [3.75, 8.24, 3.87], [4.83, 8.49, 11.42]], "Zr": [[8.37, 11.1, 10.04], [4.92, 2.63, 7.03], [2.29, 2.21, 3.41], [5.47, 9.22, 4.22], [8.74, 4.75, 11.55], [0.45, 8.24, 1.15], [10.8, 4.73, 5.95], [5.46, 6.04, 6.21]]}}, "density": {"method": "The volume that VASP's r²SCAN+rVV10 gave after the learned potential's quench.", "known_error": "It was 4% from the measured density (root mean square) in 45 oxide glasses and dense films.", "g_per_cm3": 6.06}, "thermal_conductivity": {"method": "Calculated by the harmonic theory of Allen and Feldman, in r²SCAN+rVV10 without spin, by our plane-wave PAW DFT code. That relaxed the cell's atoms again at its volume, to 0.003 eV/Å, and found its force constants by perturbation theory, at 500 eV and Γ. They were interpolated to 4×4×4 wavevectors, with the long-ranged forces of the Born charges. A mode's diffusivity sums its couplings to the others by the heat flux, and we gave that sum's delta function a Gaussian's standard deviation of 0.85 meV, which is four spacings of the lower half of the modes. The modes have Bose–Einstein statistics, and the structure is frozen at every temperature. Anharmonicity, the long free paths of sound waves, any electrons' heat and a film's interfaces are left out.", "known_error": "It usually reads low, and it failed its check on films. For about 55 bulk oxide glasses at room temperature, it gave a median 0.8 of the measured value, and 0.65 to 1.1 for eight in ten. About a quarter of those were measured as diffusivities, which we multiplied by our own heat capacities. For 19 oxide and nitride films the median was 0.8 too, but that range was 0.5 to 1.6, and it predicted the changes between one laboratory's films no better than assuming none. In–Zn and In–Ga–Zn oxides read 0.45 to 0.75, and no oxide of Hf or Zr could be checked. Other temperatures are nearly unchecked, and the cold values can be much lower still, as Si₃N₄'s was at 100 K.", "at_300_k_w_per_m_k": 0.76, "along_x_y_and_z_at_300_k_w_per_m_k": [0.756, 0.802, 0.723], "by_temperature_w_per_m_k": {"100 K": 0.441, "150 K": 0.578, "200 K": 0.666, "250 K": 0.723, "300 K": 0.76, "400 K": 0.803, "500 K": 0.826, "600 K": 0.839}}, "dielectric_response": {"method": "Perturbation theory in r²SCAN+rVV10 by our DFT code, on a shifted 2×2×2 mesh, with the ions' part from the harmonic modes at Γ. One soft mode can dominate that part in a cell.", "known_error": "These weren't themselves checked against measurements. In 356 oxide cells both constants were a median 2% above those of a method in VASP, whose static constant erred by about 25% against measured oxides. That one was 1.6 to 1.8 times too high for five of nine films with much La or Zr, and only 0.4 to 0.6 of the four highest measured constants, those of Nb₂O₅, SrTa₂O₆, LaLuO₃ and a bismuth borate.", "electronic_dielectric_constant": 4.32, "static_dielectric_constant": 27.6, "mean_born_charges_e": {"La": 4.11, "O": -2.65, "Zr": 4.79}}, "notes_on_the_results": {"remarks": ["1 of the 6 melts showed Bragg peaks at first, and ended amorphous only when cooled again, faster."]}, "run_times": ["r²SCAN+rVV10 relaxation, perturbation theory with a field and Allen–Feldman sums in our DFT code (99 atoms): 776 s on 16 vCPUs (AMD EPYC)."]}